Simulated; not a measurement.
{"formula": "Y", "space_group": "P6_3/mmc", "property": "the elastic constants, and the bulk, shear and Young's moduli", "method": {"name": "small strains, starting from the crystal as relaxed in optB86b-vdW", "program": "VASP 6.6.1", "run_in": "optB86b-vdW", "as_run": ["These runs relaxed the crystal again, and strained it, with the PAW file Y_sv.", "VASP strained the relaxed crystal, in optB86b-vdW."], "in_general": "The cell is strained slightly along each independent direction, its atoms are relaxed, and the elastic constants are read from the stresses, in the ground state's own method and magnetic order. The moduli are Hill's means for a dense polycrystal at 0 K. They say how a perfect crystal gives at first, and nothing of when it yields or breaks. Our DFT code, VASP or ABINIT gives the forces and stresses, and our own scripts fit the constants to them. Outside our DFT code they also relax the atoms, and they correct VASP's stress for its cutoff."}, "notes": ["VASP strained the relaxed crystal, in optB86b-vdW."], "structure": {"cell": {"a": 3.616, "c": 5.609}, "sites": [["Y", "2c", "1/3", "2/3", 0.25]], "relaxed_in": "optB86b-vdW", "starting_structure": "a measured one from the Crystallography Open Database"}, "values": {"bulk_modulus_in_GPa": 42, "shear_modulus_in_GPa": 26, "Young's_modulus_in_GPa": 66}, "notes_on_the_results": {"notes": ["Elastic constants in GPa (atoms relaxed under strains of about 2%, x along a and y in the plane of a and b): C₁₁ = 76.5, C₁₂ = 24.7, C₁₃ = 23.7, C₃₃ = 84.6, C₄₄ = 25.5.", "A polycrystal, by Hill's mean: bulk modulus 42.4 GPa, shear modulus 26.4 GPa, Young's modulus 65.6 GPa, Poisson's ratio 0.24.", "These runs relaxed the crystal again, and strained it, with the PAW file Y_sv. The structure given here is from a relaxation with Y_sv_GW, and its volume is 0.3% larger than theirs."]}, "run_times": {"this_calculation": ["VASP, optB86b-vdW single point for the elastic constants, 7 runs (light settings): from 14 s (2 atoms, 756 k-points) to 92 s (4 atoms, 378 k-points, spin-polarised) on 16 vCPUs (AMD EPYC), summing to 4.7 min.", "VASP, optB86b-vdW relaxation for the elastic constants, 2 runs (2 atoms, 4 steps): 74 s (847 k-points) and 1.7 min (2,250 k-points) on 16 vCPUs (AMD EPYC).", "The learned potential PET-OMat, finite-difference Hessian to precondition DFT's relaxation for the elastic constants, 5 runs (2 atoms): 2 to 22 s each on 4 vCPUs (AMD EPYC), summing to 58 s.", "VASP, optB86b-vdW relaxation in a fixed cell for the elastic constants, 4 runs (2 atoms, 7,935 k-points): from 1.8 min (1 step) to 18 min (3 steps) on 16 vCPUs (AMD EPYC), summing to 30 min.", "Together these used 10 vCPU-hours."]}}